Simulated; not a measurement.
{"formula": "LaRh4Ir2", "space_group": "I4/mmm", "property": "plasma frequency and Fermi velocity", "method": {"name": "r²SCAN", "program": "The DFT code and BoltzTraP2 26.3.1", "known_error": "In our tests on 28 metals, its plasma frequencies missed the measured ones by 13% in the median and were mostly too high, most of all in the magnets Fe and FeSn, at 1.7 and 2.6 times the measured."}, "notes": ["BoltzTraP2 interpolated the bands from 2948 irreducible k-points. The sums over the Fermi surface are at 300 K, without spin–orbit coupling. The plasma frequency is Drude's, unscreened. All electrons are taken to have one mean free path λ, which isn't calculated. Correlations that make electrons heavier are left out."], "values": {"plasma_frequency_eV": 4.75, "rms_fermi_velocity_1e5_m_per_s": 3.32, "resistivity_times_mean_free_path_1e-16_ohm_m2": 8.27, "lowest_plasma_frequency_eV": 4.23, "highest_plasma_frequency_eV": 5.66, "resistivity_times_mean_free_path_along_best_axis_1e-16_ohm_m2": 6.14, "resistivity_times_mean_free_path_along_worst_axis_1e-16_ohm_m2": 9.99}, "structure": {"cell": {"a": 6.618, "c": 5.228}, "sites": [["La", "2a", 0, 0, 0], ["Rh", "8h", 0.2991, 0.2991, 0], ["Ir", "4d", 0, 0.5, 0.25]], "relaxed_in": "r²SCAN", "starting_structure": "a calculated one from the Alexandria database"}, "ground_state": {"method": "r²SCAN", "program": "dft", "energy_above_hull_meV_per_atom": 70, "magnetic_order": "none"}, "notes_on_the_results": {"notes": ["The plasma frequency is 4.23 eV in the ab plane and 5.66 along c, with a root mean square of 4.75. On their own k-mesh, these sums have 1.28 states per eV and atom at the Fermi level.", "The resistivity times λ is 9.99 × 10⁻¹⁶ Ω m² in the ab plane and 6.14 along c, with a harmonic mean of 8.27."]}, "run_times": {"this_property": ["r²SCAN single point with band energies, 2 runs (7 atoms, 360 k-points): 15 s (bands at 75 k-points) and 23 s (bands at 196 k-points) on 4 vCPUs (Intel Xeon).", "r²SCAN single point with band energies, 9 runs (7 atoms, 360 k-points): from 8 s (bands at 320 k-points) to 21 s (bands at 434 k-points) on 16 vCPUs, summing to 1.9 min.", "BoltzTraP2, band interpolation and Boltzmann transport, 5 runs (7 atoms, 8 bands): from 6 s (75 irreducible k-points) to 1.9 min (2,948 irreducible k-points) on 4 vCPUs (AMD EPYC), summing to 2.7 min.", "Together these used 44 vCPU-minutes."]}}